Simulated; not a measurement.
{"formula": "Ti3Hg", "space_group": "Pm-3m", "property": "magnetocrystalline anisotropy and orbital moments", "method": {"name": "r²SCAN with spin–orbit coupling, by second variation with a local stand-in for r²SCAN's exchange–correlation kernel in the spins' response", "program": "dft", "known_error": "We haven't tested its orbital moments against measurements."}, "notes": ["Orbital moments are means over a site's atoms, within atomic spheres, in second variation, and positive where parallel to the atom's spin.", "The finest k-mesh has 500 points, with 52 empty bands and a smearing of 0.1 eV.", "The remaining notes are on the crystal's structure and ground state.", "A real form can lie above another if it is made at high pressure or temperature. DFT can also misrank two forms, as r²SCAN puts rutile above anatase, and hcp Co above bcc.", "r²SCAN can give a metal moments that are too large, or that the real one lacks, and can choose the wrong order."], "caution": "The crystal's structure or ground state is in some doubt; see the notes after the results.", "structure": {"cell": {"a": 4.16}, "sites": [["Ti", "3c", 0, 0.5, 0.5], ["Hg", "1a", 0, 0, 0]], "relaxed_in": "r²SCAN", "starting_structure": "a calculated one from the Materials Project"}, "values": {"anisotropy_constant_MJ_per_m3": null, "spin_magnetisation_T": 0.31, "orbital_moments_μB": {"spins along a": {"Ti": -0.003}}}, "ground_state": {"method": "r²SCAN", "program": "dft", "energy_above_hull_meV_per_atom": 35, "magnetic_order": "ferromagnetic"}, "notes_on_the_results": {"notes": ["Spin–orbit coupling is added to the collinear state by second variation. In r²SCAN the spin moments within atomic spheres are Ti 0.51 μB.", "The crystal and its order are cubic, so to second order in the coupling no direction is favoured. The fourth-order constant that is left isn't calculated. In a metal it is usually some hundredths of a MJ/m³, but can be much more where an atom has a large orbital moment.", "The remaining notes are on the crystal's structure and ground state.", "The crystal lies 35 meV per atom above another structure of this formula, a measured one (COD 1523041) in space group Pm-3n."]}, "run_times": {"this_property": ["r²SCAN single point with force-theorem magnetic anisotropy (4 atoms, 500 k-points, spin-polarised): 19 s on 4 vCPUs (AMD EPYC).", "r²SCAN single point with force-theorem magnetic anisotropy, stopped by an error (4 atoms, 500 k-points, spin-polarised): 8 s on 16 vCPUs (AMD EPYC).", "Together these used 3.4 vCPU-minutes."]}}